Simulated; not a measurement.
{"formula": "Zr2Ti", "space_group": "Pnma", "property": "orbital make-up of the electronic states", "method": {"name": "r²SCAN, with Löwdin's projections of the states", "program": "our DFT code", "known_error": "In our tests on 61 crystals, our DFT code and VASP agreed within 0.05 eV on a centre and 1 point on a share nine times in ten, but another choice of orbitals often changes a share by 10 to 60% of itself, and typically moves a centre by 0.1 eV, or by 0.3 for an early metal's d and 0.7 for a metal's p."}, "notes": ["Our DFT code projects the states on free atoms' orbitals, made orthogonal by Löwdin's method, and our own script averages over energy, so counts and shares are approximate.", "A shell's centre is the mean energy of the middle 80% of its filled states, over all its element's atoms, and its marks are the means around their 10% and 90% points. Its count includes its share of the bonds, so a formally empty shell has one too.", "Energies are from the Fermi level, and states are counted down to −17 eV. A shell may have gaps between its marks, so its centre is a mean and needn't be a level. Weight in a distant band can pull a mark far out, and the centre too.", "Densities of states are of both spins, and are converged to about 5%, except beside narrow peaks and in dips. Those at the Fermi level are averaged over about 0.1 eV, so beside a steep edge they take in its tail.", "The rest of the states lies in shells that aren't named, such as most elements' outer s, or in no orbital, as between the atoms. Most metals' empty p shells aren't projected on, so their neighbours' counts and shares take in part of that weight."], "caution": "The crystal's structure or ground state is in some doubt; see the notes after the results.", "values": {"filled_shells": {"Zr 4d": {"electrons_per_atom": 3.1, "centre_eV": -1.63, "lower_mark_eV": -2.9, "upper_mark_eV": -0.5}, "Ti 3d": {"electrons_per_atom": 2.9, "centre_eV": -1.27, "lower_mark_eV": -2.5, "upper_mark_eV": -0.4}}, "states_at_the_fermi_level_per_eV_per_atom": 0.96, "mean_states_per_eV_per_atom_in_ranges_from_the_fermi_level": {"−1.5 to 0 eV": 1.17, "−0.3 to 0 eV": 0.67, "0 to 0.3 eV": 1.54, "0 to 1.5 eV": 1.78}, "shares_at_the_fermi_level_percent": {"Zr 4d": 59, "Ti 3d": 30, "the rest": 11}, "states_at_the_fermi_level_per_eV_per_atom_of_its_element": {"Zr 4d": 0.84, "Ti 3d": 0.87}}, "structure": {"cell": {"a": 8.51, "b": 3.105, "c": 9.759}, "sites": [["Zr", "4c", 0.0639, 0.25, 0.1355], ["Zr", "4c", 0.1061, 0.25, 0.6098], ["Ti", "4c", 0.2519, 0.25, 0.8747]], "relaxed_in": "r²SCAN", "starting_structure": "a calculated one from the Open Quantum Materials Database"}, "ground_state": {"method": "r²SCAN", "program": "our DFT code", "energy_above_hull_meV_per_atom": 57, "magnetic_order": "none"}, "notes_on_the_results": {"notes": ["Within 1.5 eV of the Fermi level the density of states, per eV and atom and averaged over about 0.1 eV, is highest (2.16) at +1.20 eV. Within 1.5 eV of the Fermi level it is lowest (0.60) at −0.25 eV.", "The remaining notes are on the crystal's structure and ground state.", "Another structure of this formula, one from OQMD in space group Cmcm, lies 14 meV per atom below the crystal."]}, "run_times": {"this_property": ["Our DFT code, r²SCAN single point with density of states (12 atoms, 176 k-points, 1,176-point k-mesh for the density of states): 34 s on 16 vCPUs (AMD EPYC)."]}}